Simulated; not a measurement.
{"formula": "Bi3InO6", "space_group": "R-3", "property": "point defect", "of": {"defect": "Bi vacancy"}, "method": {"name": "r²SCAN supercell at one k-point, searched from several starting structures in PBEsol, corrected for its size, and set against HSE06's band edges", "program": "VASP 6.6.1, with our DFT code for the band edges and the permittivity, and pydefect 0.10.1 for the correction", "known_error": "This sort of defect wasn't checked systematically, but donors' levels deeper than 0.1 eV were 0.4 eV from measured ones on average, and anion vacancies' 0.6 eV; formation energies were 0.5 eV off for Schottky and Frenkel pairs, nearly all in halides, and a like calculation of neutral oxygen vacancies was 0.8 eV off."}, "notes": ["Charges from +3 to −3 were calculated, in a supercell of 60 atoms whose images lie 10.3 Å apart. There, at one mean-value k-point, away from Γ, VASP relaxed 43 defect structures with PBEsol, and then, with r²SCAN, the best at each charge that the defect held. A relaxation stops, often at its first step in the second functional, once it is predicted to gain under 4 meV more in the first or 8 meV in the second, and that gain is counted. One that runs out of steps may have up to 50 meV left. The size correction (after Kumagai and Oba) uses a static permittivity of 15 to 28 by axis.", "The band edges are HSE06's, by our DFT code, 3.4 eV apart. Aligned by the mean electrostatic potential, HSE06's valence-band top lies 0.45 eV below r²SCAN's, and its conduction-band bottom 0.21 eV above r²SCAN's, whose gap is 2.72 eV with the supercell's settings. These values leave out spin–orbit coupling, which narrows the ground state's gap by 0.23 eV. Unless it is said below, a deep level stays put while those edges move, so its depth changes by that edge's shift.", "Only the nearest neighbours are listed, so longer bonds may be left out.", "The remaining notes are on the crystal's structure and ground state.", "With spin–orbit coupling a gap in r²SCAN is usually too narrow, so it needn't be nearer the real one than the gap without."], "caution": "Some of these results are doubtful; see the notes after them.", "values": {"stable_charges": null, "transition_levels": null, "formation_energy_with_fermi_level_at_valence_band_top_eV": null, "formation_energy_with_fermi_level_in_mid_gap_eV": null}, "structure": {"cell": {"a": 10.327, "c": 10.749}, "sites": [["Bi", "18f", 0.05, 0.2571, 0.2031], ["In", "3a", 0, 0, 0], ["In", "3b", 0, 0, 0.5], ["O", "18f", 0.0202, 0.1725, 0.8715], ["O", "18f", 0.0562, 0.2017, 0.3936]], "relaxed_in": "r²SCAN", "starting_structure": "a calculated one from the Alexandria database"}, "ground_state": {"method": "r²SCAN", "program": "our DFT code", "energy_above_hull_meV_per_atom": 59, "magnetic_order": "none"}, "notes_on_the_results": {"notes": ["The defect's levels aren't settled, since at a charge of +3 the whole cell rearranged. Started from the same rearrangement, the perfect supercell gains nothing that matters in PBEsol, so the rearrangement is the defect's own, and reaches too far for this cell.", "The study goes on without counting those runs of the defect, so none of the numbers below is settled. That leaves no calculated state at a charge of +3, though one there may be stable. It may lie far lower, so any formation energy below may be far too high, and any charge beyond those that were calculated is a guess. As the Fermi level rises through the gap, the defect's charge goes from +2 to +1, then −1, then −3. (+2/+1) lies 0.49 eV above the valence-band top and 2.89 eV below the conduction-band bottom. (+1/−1) lies 0.79 eV above the valence-band top and 2.59 eV below the conduction-band bottom. It takes more than one electron at once (negative U), and there the charge 0 lies 0.50 eV higher. (−1/−3) isn't settled: at a charge of −2, the search for a trapped hole found only one that has at most a quarter of its orbital on any one atom, and whose depth this method can't give. Such a carrier can still be a small polaron that one atom shares with its neighbours. By r²SCAN or r²SCAN+rVV10, with the self-interaction taken out, most that we examined had over two thirds of their orbital on seven atoms. Whatever that state's energy, the charges −1 and −3 cross 1.17 eV above the valence-band top and 2.22 eV below the conduction-band bottom. The charge of −1 may not be stable at all, since the state at a charge of −2 may lie lower.", "At a charge of −3, its 4 nearest O (at first 2.14 to 2.42 Å away) move by 0.2 to 0.5 Å outwards. At a charge of −1, its 4 nearest O (at first 2.14 to 2.42 Å away) move by 0.2 to 0.4 Å outwards. At a charge of +1, its 4 nearest O (at first 2.14 to 2.42 Å away) move by 0.2 to 0.5 Å outwards. At a charge of +2, with one unpaired electron and 90% of the atoms' spin on two O, one O atom nearby moves 1.3 Å, and then has 1 O at 1.33 Å, while 4 other O atoms move 0.7 to 1.0 Å.", "Formation energy, not settled: 0.85 eV with the Fermi level in mid-gap (1.51 eV at the valence-band top and −4.23 eV at the conduction-band bottom), under the conditions of growth that favour the defect most, with a chemical potential, counted from the element at 0 K, of −1.56 eV for Bi, in equilibrium with O₂ gas at 1000 K and 1 bar and solid Bi₂O₃ from the Materials Project. Under the conditions that favour it least, it costs 1.56 eV more. Where the energy is below zero, the defect would form until it had moved the Fermi level. These energies put the crystal 59 meV per atom above its competing phases of other formulas, so it is taken as level with them, which narrows the chemical potentials' range or fixes them.", "At a charge of +1 the defect can capture an electron from the conduction-band bottom, which frees 2.10 eV. Its luminescence isn't settled, since its levels aren't, so these numbers are only for information. The atoms then rearrange, by 17.7 amu^½ Å in mass-weighted distance, and give 0.49 eV to phonons, so the emission peaks at 1.60 eV. Of that relaxation, 0.17 eV is the correction for the cell's size, mostly for the ions' polarisation beyond it. The motion and its forces are only those within the cell. An atom moves by 1.5 Å or more, so that distance is too long if a like site lies nearer. By the forces that set off that motion, the phonons' mean energy is 65 meV, and so the Huang–Rhys factor is 7.6. That makes the band 0.42 eV wide at half its height in the cold, and 0.46 eV at 300 K. The two states' parabolas cross 1.3 eV up, which is the classical barrier to capture without light. Any error in HSE06's gap passes into these energies. This capture is at the level (+1/0), 1.29 eV above the valence-band top and 2.10 eV below the conduction-band bottom. That isn't among the levels above, since the state at a charge of 0 misses being stable by 0.50 eV where it comes nearest. In that state, with one unpaired electron and 88% of the atoms' spin on two O, one O atom nearby moves 1.3 Å, and then has 1 O at 1.33 Å, while 4 other O atoms move 0.6 to 1.1 Å.", "At a charge of +3 and +1 at least one starting structure didn't settle, or rearranged the whole cell, and is left out. At a charge of −1 or above, the vacancy's holes can bond the anions around it in many ways. So further starting structures brought those anions together, or moved one towards the empty site. The most promising new structures, if any, were also relaxed in r²SCAN, and count where it finds them clearly lower. A still lower one isn't ruled out.", "These further numbers aren't settled. A state at a charge of −2 isn't counted, since a carrier might trap itself more deeply. A state at a charge of +3 isn't counted, since the whole cell rearranged. If they are counted, then by r²SCAN's own states, at +3, +2, +1, 0, −1, −2 and −3, the metastable (−2/−3) lies 1.09 eV above the valence-band top, and the uncounted state at a charge of +3 misses being stable by 0.14 eV. At a charge of −2 the search for a trapped hole found one that is bound by 1.22 eV, but only 22% of it lies on its leading atom. The distortion that traps the hole costs 0.69 eV, so that its light would peak at 1.47 eV.", "The remaining notes are on the crystal's structure and ground state.", "Without spin–orbit coupling, a wide gap in r²SCAN of an oxide of Bi is typically within about 10% of the measured edge of absorption."]}, "run_times": {"this_property": ["Our DFT code, r²SCAN single point (20 atoms, 54 k-points): 14 s on 4 vCPUs (Intel Xeon Platinum 8488C).", "Our DFT code, HSE06 single point with band energies (20 atoms, 54 k-points, bands at 3 k-points): 2.9 min on 16 vCPUs (AMD EPYC).", "Our DFT code, r²SCAN single point with band energies (20 atoms, 81 k-points, bands at 4 k-points): 11 s on 4 vCPUs (Intel Xeon 6975P-C).", "Our DFT code, r²SCAN DFPT Γ-point phonons, permittivity and Born charges with their ground state (20 atoms, 54 k-points, further k-points of its own for the field's response): 74 s on 16 vCPUs (AMD EPYC).", "pydefect, finite-size charge corrections, 57 runs: 2 to 4 s each on 4 vCPUs, summing to 2.4 min.", "Its runs, timed or not, include those on the perfect crystal, and any on an element, but not those behind its hull of competing phases."]}}